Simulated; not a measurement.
{"formula": "SrLa4Cr5O15", "space_group": "C2/m", "property": "altermagnetism and spin splitting", "method": {"name": "r²SCAN+U (U = 1 eV on Cr)", "program": "dft", "known_error": "Its classing of a given order agreed with a second analysis for all 137 antiferromagnets in our tests, so it is as sure as the calculated order and structure."}, "notes": ["The remaining notes are on the crystal's structure and ground state.", "r²SCAN+U can choose the wrong magnetic order, or give one to a crystal that really has none."], "caution": "The crystal's structure or ground state is in some doubt; see the notes after the results.", "values": {"is_altermagnet": false, "largest_spin_moment_within_a_sphere_μB": 2.2}, "structure": {"cell": {"a": 16.357, "b": 5.476, "c": 6.694, "beta": 105.58}, "sites": [["Sr", "2a", 0, 0, 0], ["La", "4i", 0.1995, 0, 0.7998], ["La", "4i", 0.4015, 0, 0.6015], ["Cr", "2c", 0, 0, 0.5], ["Cr", "4i", 0.2002, 0, 0.2994], ["Cr", "4i", 0.4002, 0, 0.1004], ["O", "2b", 0, 0.5, 0], ["O", "4f", 0.25, 0.25, 0.5], ["O", "4i", 0.1012, 0, 0.4033], ["O", "4i", 0.3018, 0, 0.2073], ["O", "8j", 0.0506, 0.2541, 0.6946], ["O", "8j", 0.1544, 0.2535, 0.0993]], "relaxed_in": "r²SCAN+U (U = 1 eV on Cr)", "starting_structure": "a calculated one from the Materials Project"}, "ground_state": {"method": "r²SCAN+U", "program": "dft", "energy_above_hull_meV_per_atom": 27, "magnetic_order": "antiferromagnetic"}, "notes_on_the_results": {"notes": ["In the calculated order, spins are opposed in all of the Cr2–Cr3 pairs at 3.85 Å and in all of the Cr3–Cr3 pairs at 3.85 Å. An element's sites are numbered as they come in the structure. The real crystal's pattern can be another.", "It isn't an altermagnet, since a translation takes one spin's atoms to the other's, which makes the two spins' bands the same at every k-point. None of the orders that were searched is one.", "The remaining notes are on the crystal's structure and ground state.", "The crystal's relaxation began in space group Cm with 25 atoms in the primitive cell, and ended within 0.03 Å of the higher symmetry of space group C2/m.", "The ground state's Fermi level lies less than 0.1 eV below a gap of about 2.6 eV, with 2 holes between them for every 50 atoms. A functional without exact exchange, or a high symmetry, can spread out a carrier that the real crystal traps.", "The crystal comes out as a metal with its U, which suits insulators: a U favours moments, and an order of charges or orbitals that would open a gap can be missed."]}}